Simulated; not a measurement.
{"material": "amorphous Hf₅₅Si₃₄Al₁₁ oxynitride with 50% N", "nominal_atomic_percent": {"Al": 4.3, "Hf": 21.52, "N": 30.44, "O": 30.44, "Si": 13.3}, "how_its_cells_were_made": "The learned potential PET-MAD-S 1.6 cooled 6 melts of about 100 atoms (starting temperature 4300 to 4500 K) at 94 to 99 K/ps, with its pressure corrected to DFT's, to 45% of their starting temperature, and then to 300 K in a few ps. VASP, in r²SCAN+rVV10 without spin, then relaxed each glass's atoms and volume at 0 K. Springs kept the hot anions from pairing. So fast a quench leaves more disorder than a real glass has, and the composition may really crystallise or unmix.", "cell": "Number 4 of 6. One cell's values scatter about the glass's.", "atoms_in_the_cell": {"Al": 4, "Hf": 22, "N": 30, "O": 31, "Si": 13}, "structure": {"method": "A learned potential's quench, last relaxed in r²SCAN+rVV10 by our DFT code.", "cubic_cell_side_angstrom": 10.792, "positions_angstrom": {"Al": [[8.54, 9.59, 3.6], [4.57, 1.49, 5.4], [8.95, 2.53, 0.45], [2.83, 10.08, 2.91]], "Hf": [[2.73, 2.52, 2.89], [3.46, 8.5, 0.39], [6.0, 0.12, 2.9], [10.45, 4.43, 2.25], [9.66, 7.84, 9.65], [4.55, 6.0, 8.08], [1.63, 7.71, 8.02], [3.77, 1.03, 0.4], [5.6, 3.8, 2.71], [3.18, 9.28, 5.95], [7.84, 5.84, 0.97], [0.06, 7.98, 2.33], [2.17, 3.87, 6.93], [3.66, 0.55, 8.11], [7.98, 0.47, 6.2], [1.75, 5.33, 9.82], [0.11, 0.95, 1.85], [5.46, 3.51, 10.15], [6.87, 0.62, 9.91], [8.06, 6.28, 4.15], [5.03, 7.33, 3.39], [9.9, 8.24, 6.05]], "N": [[10.51, 8.93, 8.12], [1.75, 4.15, 2.09], [1.0, 7.44, 6.01], [1.85, 9.94, 4.44], [4.08, 3.02, 4.31], [6.23, 7.46, 7.98], [4.71, 4.87, 6.34], [7.37, 4.38, 3.95], [2.19, 0.74, 1.77], [8.87, 2.15, 5.19], [9.49, 8.09, 4.04], [5.25, 7.45, 10.55], [5.95, 4.14, 8.39], [7.22, 10.46, 4.47], [2.01, 10.11, 7.48], [3.79, 2.45, 7.11], [7.96, 6.75, 10.03], [2.32, 4.99, 5.17], [3.88, 5.02, 10.06], [4.24, 2.72, 1.41], [0.66, 1.7, 3.91], [3.58, 6.59, 1.59], [10.3, 10.52, 5.95], [7.47, 9.33, 10.05], [9.87, 8.76, 0.7], [6.0, 4.91, 0.92], [4.66, 5.4, 3.54], [4.53, 10.66, 6.42], [6.28, 2.33, 5.89], [2.38, 5.64, 7.97]], "O": [[6.68, 2.04, 3.23], [0.04, 1.01, 8.37], [0.14, 6.46, 9.16], [10.22, 10.33, 3.15], [9.14, 4.33, 0.57], [9.66, 2.49, 2.12], [7.32, 2.51, 10.59], [5.02, 1.55, 9.5], [0.54, 2.95, 6.27], [1.4, 6.61, 3.36], [6.91, 6.94, 2.59], [0.83, 6.23, 1.06], [8.74, 0.51, 0.46], [2.31, 7.51, 9.97], [7.41, 0.71, 8.08], [1.85, 8.88, 1.81], [10.7, 2.05, 10.74], [2.32, 1.43, 9.68], [5.66, 0.3, 0.89], [10.29, 4.25, 4.2], [4.2, 0.53, 3.76], [7.98, 9.1, 6.65], [7.65, 9.6, 2.07], [1.1, 3.53, 8.94], [3.79, 10.05, 9.97], [9.38, 6.17, 2.41], [8.44, 6.71, 6.23], [4.4, 9.17, 2.44], [6.37, 7.44, 5.09], [3.57, 7.83, 7.37], [3.39, 7.55, 4.67]], "Si": [[7.09, 7.72, 6.58], [2.0, 6.62, 4.94], [0.34, 10.42, 7.52], [4.69, 5.97, 0.43], [8.42, 9.67, 0.64], [7.41, 2.81, 4.62], [2.13, 5.81, 2.04], [6.66, 7.82, 9.61], [10.43, 2.79, 4.93], [3.95, 4.65, 4.85], [0.48, 0.06, 4.55], [0.83, 1.99, 9.4], [5.38, 3.4, 6.99]]}}, "density": {"method": "The volume that VASP's r²SCAN+rVV10 gave after the learned potential's quench.", "known_error": "It was 4% from the measured density (root mean square) in 45 oxide glasses and dense films.", "g_per_cm3": 7.02}, "thermal_conductivity": {"method": "Calculated by the harmonic theory of Allen and Feldman, in r²SCAN+rVV10 without spin, by our plane-wave PAW DFT code. That relaxed the cell's atoms again at its volume, to 0.003 eV/Å, and found its force constants by perturbation theory, at 500 eV and Γ. They were interpolated to 4×4×4 wavevectors, with the long-ranged forces of the Born charges. A mode's diffusivity sums its couplings to the others by the heat flux, and we gave that sum's delta function a Gaussian's standard deviation of 1.4 meV, which is four spacings of the lower half of the modes. The modes have Bose–Einstein statistics, and the structure is frozen at every temperature. Anharmonicity, the long free paths of sound waves, any electrons' heat and a film's interfaces are left out.", "known_error": "It usually reads low, and it failed its check on films. For about 55 bulk oxide glasses at room temperature, it gave a median 0.8 of the measured value, and 0.65 to 1.1 for eight in ten. About a quarter of those were measured as diffusivities, which we multiplied by our own heat capacities. For 19 oxide and nitride films the median was 0.8 too, but that range was 0.5 to 1.6, and it predicted the changes between one laboratory's films no better than assuming none. In–Zn and In–Ga–Zn oxides read 0.45 to 0.75, and no oxide of Hf or Zr could be checked. Other temperatures are nearly unchecked, and the cold values can be much lower still, as Si₃N₄'s was at 100 K.", "at_300_k_w_per_m_k": 0.662, "along_x_y_and_z_at_300_k_w_per_m_k": [0.609, 0.666, 0.711], "by_temperature_w_per_m_k": {"100 K": 0.303, "150 K": 0.425, "200 K": 0.525, "250 K": 0.603, "300 K": 0.662, "400 K": 0.741, "500 K": 0.789, "600 K": 0.818}}, "dielectric_response": {"method": "Perturbation theory in r²SCAN+rVV10 by our DFT code, on a shifted 2×2×2 mesh, with the ions' part from the harmonic modes at Γ. One soft mode can dominate that part in a cell.", "known_error": "These weren't themselves checked against measurements. In 356 oxide cells both constants were a median 2% above those of a method in VASP, whose static constant erred by about 25% against measured oxides. That one was 1.6 to 1.8 times too high for five of nine films with much La or Zr, and only 0.4 to 0.6 of the four highest measured constants, those of Nb₂O₅, SrTa₂O₆, LaLuO₃ and a bismuth borate.", "electronic_dielectric_constant": 4.65, "static_dielectric_constant": 14.5, "mean_born_charges_e": {"Al": 2.9, "Hf": 4.69, "N": -2.79, "O": -2.4, "Si": 3.34}}, "run_times": ["r²SCAN+rVV10 relaxation, perturbation theory with a field and Allen–Feldman sums in our DFT code (100 atoms): 812 s on 16 vCPUs (AMD EPYC)."]}